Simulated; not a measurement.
{"property": "core-level binding energies and their shifts (XPS)", "surface": "fluorinated monoclinic HfO₂(-111), with 18.3 F per nm²", "species": "HfI4 (hafnium tetraiodide), after a reaction on the surface. It is split into HfI3 (bonded to the surface's F) and I (bonded to the surface's Hf). Within the adsorbate 1 Hf–I bond opened. Within the slab 2 Hf–F bonds opened and 1 Hf–F bond formed.", "structure_from": "r²SCAN+rVV10 in our DFT code relaxed it, after a search with a learned potential. That search was for the whole adsorbate and met this product on the way, so other products may lie lower, and the barrier to it wasn't calculated. In that functional it lies at -1.49 eV from the clean slab and the free adsorbate.", "series": ["Core levels of the products of the adsorption of compounds of Hf on fluorinated monoclinic HfO₂(-111), with 18.3 F per nm², changing the ligands", "Core levels of the products of the adsorption of the compounds MI4 on fluorinated monoclinic HfO₂(-111), with 18.3 F per nm², changing the central atom M", "Core levels of the products of the adsorption of HfI4 on monoclinic HfO₂(-111), changing how the surface is ended"], "slab": "The slab was cut from the bulk crystal, with 3 trilayers, of which the lowest is held. Some of the top layer's O were each exchanged for two F, at places that were sought with the learned potential PET-MAD and ranked in r²SCAN+rVV10. That layer is an oxyfluoride, with about a quarter of the F below the surface. Its back has the same ending, which is held too. Here its cell has 48 F, 37 Hf, 48 O and 4 I in all, on 1.31 nm², which makes 0.76 of the added species per nm². The clean face is metastable, as a rearranged form of a slab of 132 atoms lies about 2.0 eV lower in r²SCAN+rVV10.", "definition": "A binding energy is the energy that takes one electron out of that atom's core shell, with the other electrons relaxed and the nuclei held, as in the main line of an X-ray photoelectron spectrum (XPS). It counts from the clean face's vacuum level, with the substrate's own lines held where they are on the clean face, as spectra are aligned in practice. A measured spectrum counts from the sample's Fermi level, and so lies several eV lower, so it's the distances between the lines here, the substrate's included, that compare with one. A shift is this line less the other, so that a positive one is a higher binding energy. Its initial-state part is the change in the depth of the shell's Kohn–Sham level without a hole, and its final-state part is the rest, which is negative where the hole is better screened. Satellites, multiplets and vibrations are left out.", "method": "Plane-wave PAW DFT in VASP 6.6.1, in r²SCAN, HSE06 and PBEsol, all on that one structure, with a cutoff of 450 eV, real-space projectors, Gaussian smearing of 0.05 eV, the Γ point, and the Coulomb kernel cut off across the vacuum. The PAW files are F, Hf_sv_GW, O and I. Each energy is the difference of two self-consistent total energies, with and without the hole (ΔSCF). The hole is spherical and has no spin, and the rest of the core is frozen. The runs have no spin. The electron leaves the slab. Our own classical correction turns the thin slab, with a hole in every cell, into a thick solid with one hole. It treats the hole as a charge in a layered dielectric (after Komsa and Pasquarello, Phys. Rev. Lett. 110, 095505, 2013), whose permittivity is the slab's own answer to a field in r²SCAN. With a hole the bands' fillings are held, with few or no empty bands, so VASP's warnings of too few bands and of their order are expected. The energy is minimised until a step gains under 3 meV, or for at most 16 steps (twice, if those still gain over 30), in PBEsol from the ground state's orbitals, and then in each other functional from the last one's. That aims at the state which grows out of the ground state, though where the hole pulls an empty level down, electrons can drift into it. Charges are Bader's, from critic2, and count the hole's own. They're only a rough guide to a shift, since a hole makes its atom's basin swell, and the border between two atoms of one element moves easily. So a species' gain of Bader electrons overstates what the hole draws from the slab, most of all where its atom is bonded to the surface. A bond here is a distance within about 0.4 Å of the sum of two covalent radii.", "scale": "The calculation gives only differences, so each functional is made to match one measured line of each element, which no shift depends on: Hf 4f7/2 at 14.2 eV from the Fermi level in hafnium (as given by the X-Ray Data Booklet), with HSE06 made to match r²SCAN on HfCl4 gas instead; I 3d5/2 at 627.56 eV in HI gas (as given by Beach, 1985); F 1s at 694.31 eV in HF gas (as given by Beach, 1985); O 1s at 539.9 eV in H2O gas (as given by Ozaki et al., 2016). ", "known_errors": "Our lab check was on OH, water and small molecules on oxides, half of them on TiO₂. r²SCAN missed 14 measured shifts between two lines of one element in one sample by 0.30 eV on average, or 11% of their mean size (HSE06 by 0.31 eV and PBEsol by 0.29 eV), and by 1.1 at most, and had the right sign in 14 of the 14 of 0.2 eV or more. It missed 4 distances between lines of unlike elements by 0.34 eV on average, or 0.16% (HSE06 by 0.26 eV and PBEsol by 0.53 eV), and by 0.5 at most. That met our own marks. It had no case like this one, with such a species on this sort of substrate, so these values' errors may be larger. A transition metal's own line in a compound is less sure: r²SCAN missed 6 measured shifts of Ti, Cr, Fe and Co between gases by 0.45 eV on average, or 18% (HSE06 by 0.30 eV). The scale of Hf is set in a metallic crystal, and carries over to other materials less well. On such scales r²SCAN's binding energies of gases were off from measurements by -0.1 to +0.1 eV for Sn, -1.2 to -0.3 eV for Ti, -1.1 to -0.3 eV for Cr, +0.3 to +0.4 eV for Fe and +0.2 to +0.9 eV for Co (at most 0.3%), and no other element was tested. A distance between such a line and another element's has that error too, and shifts between like compounds should be surer. On the molecules by which we chose the PAW files, r²SCAN's shifts differed on average from those of all-electron PySCF, whose whole core relaxes, by 0.04 eV for Hf (2%; 3 molecules; 0.25 eV in the final-state part alone), 0.05 eV for I (1%; 3 molecules; 0.32 eV in the final-state part alone), 0.03 eV for F (3%; 8 molecules; 0.01 eV in the final-state part alone) and 0.03 eV for O (2%; 8 molecules; 0.05 eV in the final-state part alone). In tests on a few insulators and semiconductors, a line moved by 0.03 eV on average and 0.16 at most with the holes twice as far apart, at the same coverage (21 holes, in PBEsol); by 0.03 eV on average and 0.10 at most with a thicker slab (9 holes, in PBEsol); by 0.01 eV on average and 0.08 at most with a finer k-mesh (15 holes, in PBEsol); by 0.03 eV on average and 0.13 at most with a cutoff of 600 eV and exact projectors (9 holes, in r²SCAN). Between our thin slabs of one compound, the distance of the substrate's own lines from each other varies by up to about 0.4 eV (0.7 in SrTiO₃). No shift of a surface species from a free molecule was checked against measurements, and such a one also has the error of the face's vacuum level. The lines are for this coverage, and include the field of the species in the other cells. In three PBEsol tests outside metals, a quarter of the coverage moved a line by 0.14 to 0.37 eV, or 14 to 27% of the species' change to the vacuum level. A line also depends on its structure: bonds 0.02 Å shorter moved one molecule's Hf 4f by 0.22 eV.", "not_calculated": "The lines of 2 further sorts of atom in or beside the species.", "substrate": {"about": "Its own lines are of a hole on one atom near the clean slab's middle, which is only 5 Å under its outermost atoms, moved by their initial-state shifts to the mean of that element's atoms there.", "binding_energy_eV": {"Hf 4f7/2": {"r²SCAN": 23.8, "HSE06": 23.9, "PBEsol": 23.3}, "O 1s": {"r²SCAN": 537.84, "HSE06": 537.95, "PBEsol": 537.83}}, "standard_deviation_of_those_atoms'_levels_in_r²SCAN_eV": {"Hf": 0.08, "O": 0.21}, "electronic_permittivity_in_the_slab's_middle_in_r²SCAN": 4.4, "change_of_the_vacuum_level_from_the_clean_face's_in_r²SCAN_eV": 0.38}, "lines": [{"line": "Hf 4f7/2", "atom": "Hf1", "which_is": "Hf in HfI3, bonded to 3 I, and to 3 F of the surface", "atoms_like_it_with_itself": 1, "bond_lengths_ang": {"I": [2.69, 2.69, 2.69], "surface F": [2.15, 2.2, 2.25]}, "height_over_the_clean_face's_outermost_heavy_atom_ang": 1.3, "binding_energy_eV": {"r²SCAN": 23.07, "HSE06": 23.17, "PBEsol": 22.68}, "shifts": [{"from": "the substrate's own line", "eV": {"r²SCAN": -0.73, "HSE06": -0.73, "PBEsol": -0.62}, "initial-state_part_in_r²SCAN_eV": -0.48, "final-state_part_in_r²SCAN_eV": -0.25}, {"from": "free HfI4's Hf bonded to 4 I", "eV": {"r²SCAN": -0.22, "HSE06": -0.17, "PBEsol": -0.27}, "initial-state_part_in_r²SCAN_eV": 0.39, "final-state_part_in_r²SCAN_eV": -0.61}], "in_r²SCAN": {"bader_charge_without_and_with_the_hole_e": [2.25, 2.1], "species'_gain_of_bader_electrons_with_the_hole": 0.2, "correction_for_the_hole's_images_already_included_eV": 2.94}}, {"line": "I 3d5/2", "atom": "I2", "which_is": "I, bonded to Hf of the surface", "atoms_like_it_with_itself": 1, "bond_lengths_ang": {"surface Hf": [2.76]}, "height_over_the_clean_face's_outermost_heavy_atom_ang": 0.7, "binding_energy_eV": {"r²SCAN": 625.16, "HSE06": 625.23, "PBEsol": 625.19}, "shifts": [{"from": "free HfI4's I bonded to Hf", "eV": {"r²SCAN": -1.13, "HSE06": -1.11, "PBEsol": -1.13}, "initial-state_part_in_r²SCAN_eV": -0.14, "final-state_part_in_r²SCAN_eV": -0.99}], "in_r²SCAN": {"bader_charge_without_and_with_the_hole_e": [-0.45, 0.16], "species'_gain_of_bader_electrons_with_the_hole": 0.32, "correction_for_the_hole's_images_already_included_eV": 2.65}}, {"line": "I 3d5/2", "atom": "I3", "which_is": "I in HfI3, bonded to Hf", "atoms_like_it_with_itself": 3, "bond_lengths_ang": {"Hf": [2.69]}, "height_over_the_clean_face's_outermost_heavy_atom_ang": 2.3, "binding_energy_eV": {"r²SCAN": 625.09, "HSE06": 625.14, "PBEsol": 625.13}, "shifts": [{"from": "free HfI4's I bonded to Hf", "eV": {"r²SCAN": -1.21, "HSE06": -1.2, "PBEsol": -1.19}, "initial-state_part_in_r²SCAN_eV": -0.42, "final-state_part_in_r²SCAN_eV": -0.79}], "in_r²SCAN": {"bader_charge_without_and_with_the_hole_e": [-0.48, 0.16], "species'_gain_of_bader_electrons_with_the_hole": 0.15, "range_of_the_like_atoms'_initial-state_shifts_from_this_one_eV": [-0.01, 0.04], "correction_for_the_hole's_images_already_included_eV": 2.93}}, {"line": "Hf 4f7/2", "atom": "Hf4", "which_is": "surface Hf bonded to 3 O and 4 F, and to I of the species", "atoms_like_it_with_itself": 1, "bond_lengths_ang": {"O": [1.97, 2.21, 2.33], "F": [2.07, 2.12, 2.16, 2.56], "species I": [2.76]}, "height_over_the_clean_face's_outermost_heavy_atom_ang": -1.9, "doubt": "Its energy was slow to settle, probably as electrons drifted into a level that the hole pulls down. So every functional's value may include some or all of that transfer, and a measured line may be split, or lie higher. ", "binding_energy_eV": {"r²SCAN": 24.18, "HSE06": 24.39, "PBEsol": 23.69}, "shifts": [{"from": "the substrate's own line", "eV": {"r²SCAN": 0.37, "HSE06": 0.49, "PBEsol": 0.39}, "initial-state_part_in_r²SCAN_eV": 0.63, "final-state_part_in_r²SCAN_eV": -0.26}], "in_r²SCAN": {"bader_charge_without_and_with_the_hole_e": [2.58, 2.56], "correction_for_the_hole's_images_already_included_eV": 2.65}}, {"line": "F 1s", "atom": "F5", "which_is": "surface F bonded to Hf, and to Hf of the species", "atoms_like_it_with_itself": 3, "bond_lengths_ang": {"Hf": [2.02], "species Hf": [2.25]}, "height_over_the_clean_face's_outermost_heavy_atom_ang": -0.5, "binding_energy_eV": {"r²SCAN": 691.95, "HSE06": 691.94, "PBEsol": 691.79}, "in_r²SCAN": {"bader_charge_without_and_with_the_hole_e": [-0.75, -0.03], "range_of_the_like_atoms'_initial-state_shifts_from_this_one_eV": [-0.07, 0.09], "correction_for_the_hole's_images_already_included_eV": 2.64}}, {"line": "Hf 4f7/2", "atom": "Hf6", "which_is": "surface Hf bonded to 5 F and 3 O", "atoms_like_it_with_itself": 1, "bond_lengths_ang": {"F": [1.9, 2.08, 2.2, 2.26, 2.31], "O": [1.95, 2.12, 2.25]}, "height_over_the_clean_face's_outermost_heavy_atom_ang": -2.1, "binding_energy_eV": {"r²SCAN": 24.23, "HSE06": 24.34, "PBEsol": 23.69}, "shifts": [{"from": "the substrate's own line", "eV": {"r²SCAN": 0.43, "HSE06": 0.45, "PBEsol": 0.39}, "initial-state_part_in_r²SCAN_eV": 0.07, "final-state_part_in_r²SCAN_eV": 0.36}], "in_r²SCAN": {"bader_charge_without_and_with_the_hole_e": [2.71, 2.91], "correction_for_the_hole's_images_already_included_eV": 2.45}}, {"line": "Hf 4f7/2", "atom": "Hf7", "which_is": "surface Hf bonded to 4 F and 4 O", "atoms_like_it_with_itself": 2, "bond_lengths_ang": {"F": [1.9, 2.06, 2.18, 2.24], "O": [2.11, 2.21, 2.29, 2.3]}, "height_over_the_clean_face's_outermost_heavy_atom_ang": -2.2, "doubt": "Its energy was slow to settle, probably as electrons drifted into a level that the hole pulls down. So every functional's value may include some or all of that transfer, and a measured line may be split, or lie higher. ", "binding_energy_eV": {"r²SCAN": 24.6, "HSE06": 24.86}, "shifts": [{"from": "the substrate's own line", "eV": {"r²SCAN": 0.8, "HSE06": 0.96}, "initial-state_part_in_r²SCAN_eV": 0.65, "final-state_part_in_r²SCAN_eV": 0.15}], "in_r²SCAN": {"bader_charge_without_and_with_the_hole_e": [2.74, 2.81], "range_of_the_like_atoms'_initial-state_shifts_from_this_one_eV": [0.0, 0.19], "correction_for_the_hole's_images_already_included_eV": 2.62}}], "agreement_of_the_functionals": {"shifts_whose_sign_they_agree_on": 7, "shifts_whose_sign_they_disagree_on": 0, "their_mean_span": "0.10 eV, or 14% of the shifts' mean size"}, "clean_face's_top_atoms'_binding_energies_in_r²SCAN_eV": ["F bonded to Hf, 0.0 Å deep: 690.96", "Hf bonded to 5 F and 3 O, 1.8 Å deep: 24.59", "F bonded to 2 Hf, 0.9 Å deep: 692.22", "F bonded to 3 Hf, 1.4 Å deep: 693.89", "Hf bonded to 5 F and 4 O, 2.1 Å deep: 25.17", "Hf bonded to 3 O and 4 F, 2.2 Å deep: 24.73", "Hf bonded to 3 F and 4 O, 2.7 Å deep: 24.60"], "structure": {"about": "In Å, with z along the outward normal. The atoms with lines are numbered, and the rest of the species and the slab's nearest atoms follow.", "cell_ang": [[11.87, 0.0, 0.0], [-4.945, 11.033, 0.0], [0.0, 0.0, 24.0]], "atoms": ["Hf1 0.00 0.00 0.00", "I2 4.08 -1.49 -0.59", "I3 1.67 1.89 0.94", "Hf4 4.54 -2.09 -3.25", "F5 1.30 -0.35 -1.80", "Hf6 -1.98 -5.73 -3.43", "Hf7 1.28 -7.05 -3.54", "I 0.70 -2.19 1.39", "I -2.36 0.65 1.13", "F -0.90 -5.84 -1.87", "F 1.03 -8.06 -1.96", "O -2.15 -3.80 -3.74", "O 4.12 -0.19 -3.56", "Hf 2.11 0.19 -3.58", "F 1.65 -5.38 -2.37", "F 3.39 -3.77 -2.91", "F -3.12 -7.36 -2.84", "O 3.30 -7.51 -3.13", "O -1.89 -6.24 -5.49", "F 6.44 -1.60 -4.07", "F -1.02 -1.30 -1.37", "F 6.20 -3.00 -2.19", "F -0.80 -7.69 -3.68", "F 0.04 -5.30 -4.19", "F -0.59 1.35 -1.64", "O 4.45 -2.52 -5.41", "O 1.72 -9.07 -4.32", "O -3.99 -5.47 -4.40", "F -3.63 -4.88 -2.14", "O 2.60 -5.47 -4.54", "O 0.96 -7.14 -5.81", "O 2.38 -1.83 -4.06", "F -0.18 -0.33 -3.73"]}, "run_times": ["the ground state of a slab in VASP, in PBEsol and then r²SCAN and then HSE06, with its answer to a field (137 atoms): 4,126 s on 16 vCPUs (AMD EPYC).", "a core hole of a slab in VASP, in PBEsol and then r²SCAN and then HSE06, 7 runs (137 atoms): 2,350 to 4,649 s each on 16 vCPUs (AMD EPYC, Intel Xeon)."]}